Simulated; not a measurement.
{"formula": "VMo3", "space_group": "Fm-3m", "property": "phonon spectrum", "method": {"name": "harmonic phonons by finite displacements in r²SCAN", "program": "The DFT code for the forces and phonopy 4.13 for the interpolation, with our own scripts for the force constants and sums", "known_error": "In our tests on crystals that r²SCAN makes metals without moments, the entropy at 298 K was typically 2% from the measured one and at worst 13% too low (13 crystals), the highest optical frequency at Γ, without any longitudinal shift, typically 4% and at worst 14% (14), and the zone's boundary wasn't tested."}, "notes": ["The force constants are from frozen waves at 6 distinct wavevectors, on a superlattice that is at least 12 Å across.", "The electrons are smeared by 0.15 eV, which weakens any anomaly that comes from the Fermi surface.", "The sums over the modes are given whether or not the crystal survives to each temperature, and leave out anharmonicity, thermal expansion and the electrons' part.", "The k-points can move a metal's low modes far: in our tests a denser mesh raised one by half in one metal, and made a large imaginary one real in another.", "An instability that the Fermi surface causes between the calculated wavevectors could be missed, as could a weak one to a uniform strain.", "The Debye temperature is that of a Debye spectrum with the same mean frequency, and can lie far from the usual one, which rests on the sound waves.", "The dispersion's lines are in the reciprocal axes of the conventional cell, and run from Γ up to the wave that doubles the primitive cell. A point with * is interpolated, which is least sure for the lowest branches, and can make a real mode imaginary."], "structure": {"cell": {"a": 6.214}, "sites": [["V", "4a", 0, 0, 0], ["Mo", "4b", 0.5, 0.5, 0.5], ["Mo", "8c", 0.25, 0.25, 0.25]], "relaxed_in": "r²SCAN", "starting_structure": "a calculated one from the Open Quantum Materials Database"}, "values": {"has_imaginary_modes": false, "highest_frequency_cm-1": 297, "optical_frequencies_at_gamma_cm-1": [223, 223, 223, 234, 234, 234, 281, 281, 281], "frequencies_at_zone_boundary_cm-1": {"X": [152, 152, 162, 162, 180, 195, 225, 225, 261, 279, 279, 297], "L": [157, 157, 185, 185, 215, 221, 227, 242, 242, 262, 262, 269]}, "dispersion_cm-1": {"(ζ, 0, 0)": {"ζ = 0": [0, 0, 0, 223, 223, 223, 234, 234, 234, 281, 281, 281], "ζ = 1/4*": [32, 32, 94, 219, 219, 223, 237, 237, 239, 270, 270, 282], "ζ = 1/2": [79, 79, 174, 203, 203, 215, 226, 226, 238, 269, 269, 288], "ζ = 3/4*": [126, 126, 178, 178, 193, 207, 224, 224, 242, 276, 276, 295], "ζ = 1": [152, 152, 162, 162, 180, 195, 225, 225, 261, 279, 279, 297]}, "(ζ, ζ, 0)": {"ζ = 0": [0, 0, 0, 223, 223, 223, 234, 234, 234, 281, 281, 281], "ζ = 1/4*": [53, 84, 111, 215, 220, 222, 234, 236, 244, 266, 271, 272], "ζ = 1/2": [117, 145, 195, 199, 203, 215, 218, 225, 247, 264, 270, 276], "ζ = 3/4*": [158, 170, 170, 171, 180, 200, 213, 234, 259, 269, 285, 291], "ζ = 1": [152, 152, 162, 162, 180, 195, 225, 225, 261, 279, 279, 297]}, "(ζ, ζ, ζ)": {"ζ = 0": [0, 0, 0, 223, 223, 223, 234, 234, 234, 281, 281, 281], "ζ = 1/8*": [45, 45, 64, 219, 222, 222, 236, 236, 240, 275, 275, 276], "ζ = 1/4*": [90, 90, 133, 217, 218, 218, 237, 237, 241, 265, 265, 269], "ζ = 3/8*": [130, 130, 189, 203, 203, 218, 236, 239, 239, 262, 262, 268], "ζ = 1/2": [157, 157, 185, 185, 215, 221, 227, 242, 242, 262, 262, 269]}}, "density_of_states": {"bin_width_cm-1": 20, "percent_of_modes": [0, 0, 0, 1, 1, 2, 4, 7, 7, 12, 17, 17, 6, 17, 8]}, "mean_frequency_cm-1": 213, "mean_frequency_by_element_cm-1": {"V": 247, "Mo": 202}, "debye_temperature_of_the_mean_frequency_K": 409, "widest_gap_cm-1": 0, "zero_point_energy_meV_per_atom": 39.7, "vibrational_free_energy_meV_per_atom": {"50 K": 40, "100 K": 38, "200 K": 25, "298 K": 3, "600 K": -108, "1000 K": -314}, "vibrational_entropy_J_per_K_mol_atoms": {"50 K": 1.0, "100 K": 6.0, "200 K": 17.6, "298 K": 26.3, "600 K": 42.9, "1000 K": 55.5}, "isochoric_heat_capacity_J_per_K_mol_atoms": {"50 K": 3.1, "100 K": 12.2, "200 K": 20.4, "298 K": 22.8, "600 K": 24.4, "1000 K": 24.7}, "isochoric_specific_heat_at_298_K_J_per_g_K": 0.269, "mean_on_site_force_constant_N_per_m": {"V": 190, "Mo": 244}, "rms_displacement_along_one_axis_at_298_K_Å": {"V": 0.059, "Mo": 0.054}, "rms_displacement_along_one_axis_at_0_K_Å": {"V": 0.038, "Mo": 0.031}}, "ground_state": {"method": "r²SCAN", "program": "dft", "energy_above_hull_meV_per_atom": 3, "magnetic_order": "none"}, "notes_on_the_results": {"notes": ["The zone's boundary is listed only where a wave doubles the cell. The softest mode there has 100% of its kinetic energy on Mo, and moves the atoms mostly across the wavevector. Mo moves furthest.", "The spectrum has no gap wider than 6 cm⁻¹."]}, "run_times": {"this_property": ["r²SCAN single point (4 atoms, 3,456 k-points): 15 s on 4 vCPUs (Intel Xeon).", "r²SCAN single point, 11 runs: from 36 s (4 atoms, 3,456 k-points) to 4.0 min (16 atoms, 864 k-points) on 16 vCPUs (Intel Xeon), summing to 23 min.", "phonopy, phonon spectrum and thermal properties from given force constants (4 atoms): 2 s on 4 vCPUs (AMD EPYC).", "phonopy, phonon density of states from given force constants (4 atoms): 2 s on 4 vCPUs (AMD EPYC).", "phonopy, phonon dispersion from given force constants (4 atoms): 2 s on 4 vCPUs (AMD EPYC).", "Together these used 6.2 vCPU-hours."]}}